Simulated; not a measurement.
{"formula": "YFeGa", "space_group": "C2/m", "property": "orbital make-up of the electronic states", "method": {"name": "r²SCAN, with Löwdin's projections of the states", "program": "our DFT code", "known_error": "In our tests on 61 crystals, our DFT code and VASP agreed within 0.05 eV on a centre and 1 point on a share nine times in ten, but another choice of orbitals often changes a share by 10 to 60% of itself, and typically moves a centre by 0.1 eV, or by 0.3 for an early metal's d and 0.7 for a metal's p."}, "notes": ["Our DFT code projects the states on free atoms' orbitals, made orthogonal by Löwdin's method, and our own script averages over energy, so counts and shares are approximate.", "A shell's centre is the mean energy of the middle 80% of its filled states, over all its element's atoms, and its marks are the means around their 10% and 90% points. Its count includes its share of the bonds, so a formally empty shell has one too.", "Energies are from the Fermi level, and states are counted down to −12 eV, or −17 for Y 4d, Ga 4s and Ga 4p. A shell may have gaps between its marks, so its centre is a mean and needn't be a level. Weight in a distant band can pull a mark far out, and the centre too.", "Densities of states are of both spins, and are converged to about 5%, except beside narrow peaks and in dips. Those at the Fermi level are averaged over about 0.1 eV, so beside a steep edge they take in its tail.", "The rest of the states lies in shells that aren't named, such as most elements' outer s, or in no orbital, as between the atoms. Most metals' empty p shells aren't projected on, so their neighbours' counts and shares take in part of that weight.", "The d shell of Y is wide enough to take in part of the neighbours' states, so its weight in the filled states and at the Fermi level can be too high.", "The remaining notes are on the crystal's structure and ground state.", "r²SCAN puts the magnetic metals Cr, Fe and Co too low in energy beside many of their compounds, so one that has been made can seem unstable, most of all where that element is among its competing phases.", "r²SCAN can give a metal moments that are too large, or that the real one lacks, and can choose the wrong order."], "caution": "The crystal's structure or ground state is in some doubt; see the notes after the results.", "structure": {"cell": {"a": 11.478, "b": 4.057, "c": 5.121, "beta": 102.12}, "sites": [["Y", "4i", 0.1169, 0, 0.3209], ["Fe", "4i", 0.2117, 0, 0.8841], ["Ga", "4i", 0.4109, 0, 0.1943]], "relaxed_in": "r²SCAN", "starting_structure": "a calculated one from the Alexandria database"}, "values": {"filled_shells": {"Y 4d": {"electrons_per_atom": 2.1, "centre_eV": -2.14, "lower_mark_eV": -5.8, "upper_mark_eV": -0.4}, "Fe 3d": {"electrons_per_atom": 6.8, "centre_eV": -2.34, "lower_mark_eV": -3.8, "upper_mark_eV": -0.8}, "Ga 4s": {"electrons_per_atom": 1.2, "centre_eV": -6.7, "lower_mark_eV": -8.2, "upper_mark_eV": -2.8}, "Ga 4p": {"electrons_per_atom": 2.5, "centre_eV": -2.48, "lower_mark_eV": -5.1, "upper_mark_eV": -0.7}}, "states_at_the_fermi_level_per_eV_per_atom": 0.59, "mean_states_per_eV_per_atom_in_ranges_from_the_fermi_level": {"−1.5 to 0 eV": 0.81, "−0.3 to 0 eV": 0.62, "0 to 0.3 eV": 0.73, "0 to 1.5 eV": 0.78}, "shares_at_the_fermi_level_percent": {"Fe 3d": 35, "Y 4d": 34, "Ga 4p": 19, "Ga 4s": 1, "the rest": 10}, "states_at_the_fermi_level_per_eV_per_atom_of_its_element": {"Y 4d": 0.6, "Fe 3d": 0.62, "Ga 4s": 0.023, "Ga 4p": 0.34}}, "ground_state": {"method": "r²SCAN", "program": "our DFT code", "energy_above_hull_meV_per_atom": 243, "magnetic_order": "ferromagnetic", "kind_of_order_is_decided_in_this_method": false}, "notes_on_the_results": {"notes": ["Within 1.5 eV of the Fermi level the density of states, per eV and atom and averaged over about 0.1 eV, is highest (1.18) at −1.35 eV. Within 1.5 eV of the Fermi level it is lowest (0.53) at +0.65 eV.", "The remaining notes are on the crystal's structure and ground state.", "Another structure of this formula, one built by analogy with a form of YNiGa, in space group Pnma, lies 63 meV per atom below the crystal.", "The magnetic order is undecided, since the lowest states are too close to rank with confidence."]}, "run_times": {"this_property": ["Our DFT code, r²SCAN single point with density of states (6 atoms, 567 k-points, 3,757-point k-mesh for the density of states, spin-polarised): 1.9 min on 16 vCPUs (Intel Xeon)."]}}